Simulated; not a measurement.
{"formula": "K2Sc2P2O", "space_group": "I4/mmm", "property": "refractive index and optical absorption", "method": {"name": "r²SCAN by independent particles, moved to HSE06's gap, without excitons, local fields, phonons or spin–orbit coupling", "program": "dft", "known_error": "In our tests on 54 crystals with direct gaps over 1.2 eV, it missed the refractive index measured below the gap by 3% on average, while Abbe numbers were about a quarter too high, and absorption near the edge was often only half the measured."}, "caution": "Some of these results are doubtful; see the notes after them.", "structure": {"cell": {"a": 4.309, "c": 16.529}, "sites": [["K", "4e", 0, 0, 0.1803], ["Sc", "4c", 0, 0.5, 0], ["P", "4e", 0, 0, 0.3957], ["O", "2a", 0, 0, 0]], "relaxed_in": "r²SCAN", "starting_structure": "a calculated one from the Alexandria database"}, "values": {"refractive_index_at_long_wavelengths": 2.81, "electronic_permittivity": 7.9, "refractive_index_at_589_nm": 3.12, "refractive_index_at_589_nm_by_polarisation": {"across c": 2.74, "along c": 3.77}, "birefringence_at_long_wavelengths": 0.287, "birefringence_at_589_nm": 1.036, "abbe_number": null, "onset_of_direct_absorption_at_1_per_μm_eV": 0.94, "onset_above_band_gap_eV": 0.32, "onset_of_direct_absorption_at_10_per_μm_eV": 2.13, "direct_absorption_at_589_nm_per_μm": 6.2, "efficiency_of_an_ideal_solar_cell_0.5_μm_thick_by_direct_absorption_percent": 16.4}, "ground_state": {"method": "r²SCAN", "program": "dft", "energy_above_hull_meV_per_atom": 6, "magnetic_order": "none"}, "notes_on_the_results": {"notes": ["Every transition is moved up by 0.51 eV, which makes the least direct gap 0.74 eV, as in HSE06. The band gap in HSE06 is 0.62 eV, and without phonons nothing is absorbed between the two.", "The transition across r²SCAN's least direct gap, at Γ, is forbidden or nearly so: its Kane energy 2|p|²/m is under 0.01 eV. The first transition at that point whose mean Kane energy is 1 eV or more lies 0.25 eV higher.", "Some polarisation reaches 1 per μm at 0.94 eV, and at 1.49 eV all of them do, a spread of 0.55 eV. By axis, it is first reached at 0.94 eV across c and 1.49 eV along c.", "Up to 8 eV, the mean ε₂, smoothed by 0.1 eV, has peaks of 3.5 at 1.1 eV, 9.5 at 4.0 eV, 9.1 at 5.0 eV and 4.5 at 7.5 eV.", "Light of 589 nm lies above the direct gap, so the index there is the real part of a complex one, which we haven't tested and which can change fast with the wavelength. The mean index rises by 0.1101 from 656 to 486 nm, for an Abbe number of 19.5, which doesn't count, since the crystal absorbs at or near those wavelengths.", "Sunlight (AM1.5G) offers 61.5 mA/cm² above the band gap of 0.62 eV, of which a film 500 nm thick on a mirror, with no reflection at its front, absorbs 51.4 by direct transitions. With only the radiative loss of a perfect absorber with that gap, a film's efficiency would be 16.4%. That is as uncertain as the absorption near the edge.", "The shift exceeds the gap that it corrects, so the strength of the absorption near the edge is uncertain.", "The onsets share the error of HSE06's gap. In our tests on 27 semiconductors to which it gave under 1 eV, HSE06 missed the measured gap by 0.2 eV on average.", "The remaining notes are on the crystal's structure and ground state.", "In r²SCAN, a gap as narrow as this crystal's is often half the real one, or less."]}, "run_times": {"this_property": ["HSE06 single point with band energies, 2 runs (7 atoms, 147 k-points): 8 s (bands at 3 k-points) and 12 s (bands at 2 k-points) on 16 vCPUs (AMD EPYC).", "r²SCAN single point with independent-particle optics (7 atoms, 243 k-points, 68 bands, k·p interpolation between the k-points): 26 s on 4 vCPUs (AMD EPYC).", "r²SCAN single point with independent-particle optics (7 atoms, 243 k-points, 1 k-point for the optics, 20 empty bands): 7 s on 4 vCPUs (AMD EPYC).", "Together these used 7.5 vCPU-minutes."]}}